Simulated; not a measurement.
{"formula": "BiZnF5", "space_group": "C2/c", "property": "spin–orbit splittings at the band edges", "method": {"name": "r²SCAN with spin–orbit coupling", "program": "dft", "known_error": "In our tests on 11 semiconductors with no atom heavier than tellurium, r²SCAN's split-off energies were typically 5% under the measured ones (in Carrier and Wei, arXiv:cond-mat/0403409), while its gaps are usually too narrow, and its spin splittings have had only one test against measurement (Sakano et al., arXiv:1205.3005)."}, "notes": ["The bands, and so the gap, were made self-consistent with spin–orbit coupling, with no atom moved.", "The crystal has an inversion, which with time reversal keeps every level twofold, so no band's spins are split.", "Coordinates of k are in the reciprocal axes of the conventional cell.", "The remaining notes are on the crystal's structure and ground state.", "Without spin–orbit coupling, the gap in r²SCAN of a compound of Pb, Bi or Po can be far wider than the real one, as it is in PbTe and Bi₂Te₃.", "With spin–orbit coupling a gap in r²SCAN is usually too narrow, so it needn't be nearer the real one than the gap without."], "caution": "The crystal's structure or ground state is in some doubt; see the notes after the results.", "values": {"r²SCAN_gap_without_the_coupling_eV": 4.47, "r²SCAN_gap_with_the_coupling_eV": 3.88, "valence_top_at": "zone-boundary point k = (0.5, 0.5, 0)", "conduction_bottom_at": "zone-boundary point k = (0.5, 0.5, 0)", "valence_spin_splitting_meV": 0, "valence_spin_splitting_coefficient_α_eV_Å": 0, "conduction_spin_splitting_meV": 0, "conduction_spin_splitting_coefficient_α_eV_Å": 0}, "structure": {"cell": {"a": 9.16, "b": 6.74, "c": 7.724, "beta": 114.88}, "sites": [["Bi", "4e", 0, 0.4465, 0.25], ["Zn", "4a", 0, 0, 0], ["F", "4e", 0, 0.0918, 0.25], ["F", "8f", 0.0033, 0.3071, 0.9582], ["F", "8f", 0.2357, 0.0091, 0.6194]], "relaxed_in": "r²SCAN", "starting_structure": "a calculated one from the Alexandria database"}, "ground_state": {"method": "r²SCAN", "program": "dft", "energy_above_hull_meV_per_atom": 61, "magnetic_order": "none"}, "notes_on_the_results": {"notes": ["Without the coupling, neither edge is a threefold level that lies clear of the other bands, so no split-off energy is given.", "The remaining notes are on the crystal's structure and ground state.", "Learned potentials relaxed some other structures of this formula and put them higher, and DFT didn't calculate them, so one may still be lower."]}, "run_times": {"this_property": ["r²SCAN+SOC single point with band energies (14 atoms, 48 k-points, with a search for the band edges over many further k-points): 11 s on 16 vCPUs (AMD EPYC)."]}}